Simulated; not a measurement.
{"formula": "Rb2SrPaSe4", "space_group": "P2/m", "property": "effective masses", "method": {"name": "r²SCAN+rVV10 without spin–orbit coupling or phonons, as the bare bands' conductivity masses, averaged over each edge's carriers at 300 K", "program": "The DFT code and BoltzTraP2 26.3.1"}, "notes": ["A carrier's mass is the harmonic mean over directions.", "The distance to the next band is the least at one k-point, among the states within 0.1 eV of the edge.", "The moments are held in their order, which a real crystal may have lost at 300 K. Another order, even of nearly the same energy, can halve or double a heavy mass.", "Values are capped at 50 mₑ. A heavier mass is only rough, and the interpolation's noise can make it far too light.", "In reality an actinide's 5f bands are much changed by spin–orbit coupling and by correlation, which are left out, so the figures for any edge that is made of them are only a rough guide.", "The remaining notes are on the crystal's structure and ground state.", "Few compounds of Pa have been made, so a missing competing phase is likelier than usual.", "A partly filled 5f shell has several states in r²SCAN, and a calculation can end in one that is up to 0.1 eV per atom above the lowest, with another gap and another ranking of the magnetic orders.", "r²SCAN puts the filled 5f levels of protactinium too high and the empty ones too low, so the real gap may be much wider than r²SCAN's.", "With spin–orbit coupling a gap in r²SCAN+rVV10 is usually too narrow, so it needn't be nearer the real one than the gap without.", "r²SCAN+rVV10 can choose the wrong magnetic order, or give one to a crystal that really has none."], "caution": "Some of these results are doubtful; see the notes after them.", "values": {"electron_mass_mₑ": 7.1, "electron_masses_by_direction_mₑ": {"along b": 2.8, "at 15° from the normal to the bc plane": 21, "at 15° from c": "over 50"}, "electron_density_of_states_mass_mₑ": 7.7, "effective_density_of_conduction_states_at_300_K_per_cm3": 5.3e+20, "distance_to_the_next_conduction_band_of_its_spin_eV": 0.08, "hole_mass_mₑ": "over 50", "hole_masses_by_direction_mₑ": {"along b": "over 50", "at 5° from the normal to the ab plane": "over 50", "at 5° from a": "over 50"}, "hole_density_of_states_mass_mₑ": 24, "effective_density_of_valence_states_at_300_K_per_cm3": 2.9e+21, "distance_to_the_next_valence_band_of_its_spin_eV": 1.45}, "structure": {"cell": {"a": 7.622, "b": 4.387, "c": 8.259, "beta": 107.69}, "sites": [["Rb", "1a", 0, 0, 0], ["Rb", "1e", 0.5, 0.5, 0], ["Sr", "1f", 0, 0.5, 0.5], ["Pa", "1g", 0.5, 0, 0.5], ["Se", "2m", 0.2585, 0, 0.7036], ["Se", "2n", 0.2841, 0.5, 0.2995]], "relaxed_in": "r²SCAN+rVV10", "starting_structure": "a calculated one from the Alexandria database"}, "ground_state": {"method": "r²SCAN+rVV10", "program": "dft", "energy_above_hull_meV_per_atom": 0, "magnetic_order": "antiferromagnetic"}, "notes_on_the_results": {"notes": ["Electrons: 2.79 mₑ along b, 20.9 at 15° from the normal to the bc plane and 67 at 15° from c, with a harmonic mean of 7.12. Their density-of-states mass, with all bands and valleys, is 7.66 mₑ. At the edge's own wavevector, the next band of its spin lies 0.31 eV higher. Among the states within 0.1 eV of the edge, that vertical distance falls to about 0.08 eV.", "Holes: 420 mₑ along b, 1100 at 5° from the normal to the ab plane and 2600 at 5° from a, with a harmonic mean of 820. Their density-of-states mass, with all bands and valleys, is 23.9 mₑ. At the edge's own wavevector, the next band of its spin lies 1.72 eV lower. Among the states within 0.1 eV of the edge, that vertical distance falls to about 1.45 eV.", "The gap of these bands, 0.88 eV, is well under HSE06's, 2.29, so their edges may be other states than the real ones, or have other shapes.", "The magnetic cell is twice as large as the crystal's primitive cell. That folds the bands, so the next band can be the same one, brought from another wavevector.", "The remaining notes are on the crystal's structure and ground state.", "The ground state's moments on protactinium are the spins alone, without the orbital moments that spin–orbit coupling brings. The real moments on protactinium, and their order, may be quite different, or they may vanish."], "on_the_method": {"known_error": "We have no test on magnets or on bands as narrow as its electrons' and holes', whose masses depend strongly on the functional, and whose real carriers often hop as small polarons."}}, "run_times": {"this_property": ["r²SCAN+rVV10 single point with band energies, 5 runs (16 atoms, 72 k-points, spin-polarised): from 1.8 min (bands at 40 k-points) to 13 min (bands at 320 k-points) on 16 vCPUs (Intel Xeon), summing to 29 min.", "BoltzTraP2, band interpolation and Boltzmann transport (16 atoms, 14 bands, 340 irreducible k-points): 4 s on 4 vCPUs (Intel Xeon).", "Together these used 7.6 vCPU-hours."]}}